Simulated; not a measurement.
{"formula": "C15H19ClO3", "space_group": "P-1", "property": "relaxed structure and formation energy", "method": {"name": "r²SCAN+rVV10", "program": "dft", "known_error": "On molecular and organic crystals with hydrogen in our tests, none with a Hubbard U, it put 14 formation energies 0.1 eV per atom below their measured enthalpies, and made volumes 5% too small, on average. Its competing phases and elements may have used any of our builds. Put on one zero, their energies agreed within 0.13 meV per atom in nine of ten, but about one magnetic run in fifty ended in another state."}, "notes": ["The hull is built from a list of measured and predicted phases of these elements, in the same method. Most of those were relaxed by a learned potential and then loosely by DFT, which in a few left the potential's cell as it was.", "The formation energy leaves out zero-point energy, which matters with so much hydrogen.", "The cohesive energy is relative to free atoms, and not to free molecules.", "An organic compound can lie far above the hull and still keep, since its bonds change only over high barriers.", "The groups are judged by their atoms' distances, and leave out bonds to metals.", "A label such as C1 counts that element's sites, in the structure's order.", "The formation energy is relative to graphite, H₂ molecules, O₂ molecules and Cl₂ molecules.", "Our list of phases has no other structure of this formula, so none was compared.", "In a crystal of molecules, the gap in r²SCAN+rVV10 was typically 35 to 45% narrower than by G₀W₀ in our tests."], "structure": {"cell": {"a": 8.392, "b": 9.09, "c": 10.428, "alpha": 71.42, "beta": 75.01, "gamma": 73.03}, "sites": [["C", "2i", 0.0122, 0.2132, 0.2745], ["C", "2i", 0.0184, 0.2589, 0.1329], ["C", "2i", 0.1136, 0.6248, 0.92], ["C", "2i", 0.1048, 0.0979, 0.834], ["C", "2i", 0.122, 0.7173, 0.6376], ["C", "2i", 0.1963, 0.2583, 0.5974], ["C", "2i", 0.25, 0.5511, 0.8343], ["C", "2i", 0.252, 0.5988, 0.6927], ["C", "2i", 0.2558, 0.1351, 0.7235], ["C", "2i", 0.3487, 0.5551, 0.2732], ["C", "2i", 0.382, 0.4217, 0.9014], ["C", "2i", 0.3737, -0.0154, 0.6903], ["C", "2i", 0.3679, 0.8085, 0.0889], ["C", "2i", 0.4752, 0.266, 0.7219], ["C", "2i", 0.466, 0.6665, 0.1861], ["H", "2i", 0.0224, 0.2068, 0.8584], ["H", "2i", 0.0322, 0.0434, 0.7969], ["H", "2i", 0.1123, 0.586, 1.0297], ["H", "2i", 0.1256, 0.2045, 0.0663], ["H", "2i", 0.1094, 0.2141, 0.5651], ["H", "2i", 0.1284, 0.3713, 0.6218], ["H", "2i", 0.1279, 0.7566, 0.5274], ["H", "2i", 0.1454, 0.015, 0.9275], ["H", "2i", 0.2362, 0.623, 0.327], ["H", "2i", 0.301, 0.2781, 0.5122], ["H", "2i", 0.2636, 0.8767, 0.1488], ["H", "2i", 0.3045, 0.9275, 0.652], ["H", "2i", 0.3107, 0.505, 0.2068], ["H", "2i", 0.3547, 0.5474, 0.6213], ["H", "2i", 0.3172, 0.7642, 0.0258], ["H", "2i", 0.4094, 0.4574, 0.3501], ["H", "2i", 0.4189, 0.9002, 0.7817], ["H", "2i", 0.4821, 0.012, 0.6113], ["H", "2i", 0.4496, 0.8862, 0.0204], ["O", "2i", 0.3414, 0.2049, 0.7906], ["O", "2i", 0.3702, 0.3855, 0.0259], ["O", "2i", 0.4552, 0.735, 0.3953], ["Cl", "2i", 0.1738, 0.0627, 0.3418]], "relaxed_in": "r²SCAN+rVV10", "before_relaxation": {"source": "a measured one from the Crystallography Open Database", "space_group": "P-1", "cell": {"a": 8.601, "b": 9.214, "c": 11.033, "alpha": 72.67, "beta": 74.62, "gamma": 74.02}, "sites": [["C", "2i", 0.0088, 0.2115, 0.2795], ["C", "2i", 0.02, 0.2567, 0.147], ["C", "2i", 0.1066, 0.6344, 0.9025], ["C", "2i", 0.1158, 0.1048, 0.8347], ["C", "2i", 0.127, 0.726, 0.6385], ["C", "2i", 0.1904, 0.265, 0.6115], ["C", "2i", 0.2453, 0.5669, 0.8232], ["C", "2i", 0.2524, 0.6149, 0.6899], ["C", "2i", 0.2559, 0.1497, 0.7248], ["C", "2i", 0.3587, 0.5359, 0.2725], ["C", "2i", 0.3731, 0.4432, 0.887], ["C", "2i", 0.3741, 0.0062, 0.6905], ["C", "2i", 0.386, 0.7842, 0.1003], ["C", "2i", 0.4693, 0.2861, 0.7189], ["C", "2i", 0.4766, 0.645, 0.1932], ["H", "2i", 0.0465, 0.1965, 0.86], ["H", "2i", 0.052, 0.055, 0.8066], ["H", "2i", 0.0996, 0.6048, 0.9917], ["H", "2i", 0.112, 0.2139, 0.0922], ["H", "2i", 0.1196, 0.2219, 0.5841], ["H", "2i", 0.129, 0.3591, 0.6367], ["H", "2i", 0.1341, 0.7583, 0.5493], ["H", "2i", 0.1601, 0.0345, 0.9072], ["H", "2i", 0.2636, 0.5926, 0.3205], ["H", "2i", 0.2809, 0.2876, 0.5413], ["H", "2i", 0.2935, 0.8416, 0.1499], ["H", "2i", 0.3158, 0.947, 0.6669], ["H", "2i", 0.3246, 0.4959, 0.215], ["H", "2i", 0.3433, 0.5712, 0.6346], ["H", "2i", 0.3478, 0.7464, 0.0436], ["H", "2i", 0.4145, 0.451, 0.3316], ["H", "2i", 0.4215, 0.9437, 0.7639], ["H", "2i", 0.4602, 0.0364, 0.619], ["H", "2i", 0.4604, 0.8509, 0.0499], ["O", "2i", 0.337, 0.2264, 0.7839], ["O", "2i", 0.3574, 0.413, 0.0041], ["O", "2i", 0.4624, 0.7174, 0.3902], ["Cl", "2i", 0.1676, 0.0709, 0.3426]]}}, "values": {"formation_energy_eV_per_atom": -0.247, "energy_above_hull_meV_per_atom": 155, "cohesive_energy_eV_per_atom": 4.72, "band_gap_eV": 3.3, "gap_is_direct": false, "least_direct_gap_eV": 3.32, "density_g_per_cm3": 1.32, "volume_Å3_per_atom": 9.33, "magnetic_order": "none", "covalent_groups_of_non_metals_per_formula_unit": {"C15H19ClO3": 1}, "dimensions_of_bonding": 0, "is_polar": false, "nearest_neighbours_Å": {"C–H": 1.08, "C–O": 1.21, "C–C": 1.38, "C–Cl": 1.73}, "neighbours": {"C1": "2 C at 1.39 Å (122° apart) and 1 Cl at 1.73 Å", "C2, C3, C5 and C8": "1 H at 1.08 Å and 2 C at 1.38 to 1.40 Å (C–C–C 119 to 121°)", "C4, C6, C10, C12 and C13": "3 H at 1.09 Å and 1 C at 1.51 to 1.53 Å", "C7": "3 C (2 at 1.40 and 1 at 1.49 Å)", "C9": "1 O at 1.49 Å and 3 C (1 at 1.51 and 2 at 1.52 Å)", "C11": "1 O at 1.22 Å and 2 C at 1.49 and 1.54 Å", "C14": "2 O at 1.21 and 1.33 Å (126° apart) and 1 C at 1.53 Å", "C15": "4 C (3 at 1.53 and 1 at 1.54 Å)", "H1, H2, H3, H4, H5, H6, H7, H8, H9, H10, H11, H12, H13, H14, H15, H16, H17, H18 and H19": "1 C at 1.08 to 1.09 Å", "O1": "2 C at 1.33 and 1.49 Å (121° apart)", "O2 and O3": "1 C at 1.21 to 1.22 Å", "Cl": "1 C at 1.73 Å"}, "lowest_mixture_of_other_formulas": [{"formula": "CH4", "space_group": "I-43m", "share_of_atoms": 0.395, "formation_energy_eV_per_atom": -0.258, "structure_is_from": "the Materials Project"}, {"formula": "C", "share_of_atoms": 0.316}, {"formula": "(H3O)Cl·2H2O", "space_group": "Cc", "share_of_atoms": 0.289, "formation_energy_eV_per_atom": -1.036, "structure_is_from": "the Materials Project"}], "energy_above_that_mixture_meV_per_atom": 155}, "measured": ["Measured at 291 K: a = 8.601 Å, b = 9.214 Å, c = 11.033 Å, α = 72.67°, β = 74.62° and γ = 74.02° (Crosse et al., Acta Crystallographica E, 2010; COD 2225152). The relaxed volume is 9.8% smaller. In the measured cell, the relaxed fractional coordinates put the farthest atom 0.43 Å from its measured place."], "notes_on_the_results": {"notes": ["DFT reaches this structure both by itself and after a learned potential has taken the relaxation's first steps. No distortion of lower symmetry was looked for, except any that an order of spins or orbitals brings, so the crystal may be unstable against one.", "Its volume ends 10% smaller than in the measured structure from which it began. The calculation leaves out thermal and zero-point expansion.", "The strongest bonds, judged by their lengths, form separate C₁₅H₁₉O₃Cl groups, and the shortest contact between those is H–H at 2.16 Å. Between atoms other than H it is C–C at 3.17 Å.", "No moments survive from a start with parallel spins.", "The band gap is indirect, from a point near k = (−0.11, 0.19, 0.4) to the zone-boundary point k = (0.5, 0, 0). The least direct gap lies at a point near k = (0.54, 0.18, 0.29). Here k is in the reciprocal axes of the conventional cell."]}, "run_times": {"relaxation_and_ground_state": ["The learned potential PET-MAD, first guess at the structure, which DFT may not use (76 atoms): 34 s on 4 vCPUs (Intel Xeon).", "r²SCAN+rVV10 single point, 2 runs (76 atoms, 12 k-points, spin-polarised): 14 to 18 s each on 16 vCPUs (AMD EPYC).", "r²SCAN+rVV10 relaxation, 5 runs (76 atoms): from 13 s (18 k-points, 2 steps) to 34 s (12 k-points, 14 steps) on 16 vCPUs (AMD EPYC), summing to 1.8 min.", "r²SCAN+rVV10 single point with band energies, 2 runs (76 atoms, 18 k-points): 15 s (bands at 39 k-points) and 27 s (bands at 70 k-points) on 16 vCPUs (AMD EPYC).", "Together these used 51 vCPU-minutes."]}}